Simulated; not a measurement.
{"formula": "La2ScAgO", "space_group": "P4/mmm", "property": "relaxed structure and formation energy", "method": {"name": "r²SCAN", "program": "dft", "known_error": "On compounds other than oxides and halides in our tests, it missed measured formation enthalpies by 0.06 eV per atom and volumes by 1.6% on average. Its competing phases and elements may have used any of our builds. Put on one zero, their energies agreed within 0.13 meV per atom in nine of ten, but about one magnetic run in fifty ended in another state."}, "notes": ["A learned potential took the relaxation's first steps, and DFT finished it. No distortion of lower symmetry was looked for, except any that an order of spins or orbitals brings, so the crystal may be unstable against one.", "The hull is built from a list of measured and predicted phases of these elements, in the same method. Most of those were relaxed by a learned potential and then loosely by DFT, which in a few left the potential's cell as it was.", "In our tests the cohesive energies of 22 transition metals missed by 0.4 eV per atom on average, and a compound carries its elements' errors in proportion.", "The states at the Fermi level are averaged over about 0.1 eV.", "The formation energy is relative to double hcp La, hcp Sc (ferromagnetic in r²SCAN, unlike the real metal; the moments lower that metal by about 40 meV per Sc atom), fcc Ag and O₂ molecules.", "Our list of phases has no other structure of this formula, so none was compared."], "caution": "Some of these results are doubtful; see the notes after them.", "values": {"formation_energy_eV_per_atom": -1.318, "energy_above_hull_meV_per_atom": 91, "cohesive_energy_eV_per_atom": 4.84, "band_gap_eV": 0.0, "states_at_fermi_level_per_eV_per_atom": 0.9, "unenhanced_sommerfeld_coefficient_mJ_per_K2_per_mol_of_atoms": 2.12, "density_g_per_cm3": 6.38, "volume_Å3_per_atom": 23.25, "magnetic_order": "ferromagnetic", "kind_of_order_is_decided_in_this_method": false, "net_moment_μB_per_formula_unit": 0.77, "dimensions_of_bonding": 3, "is_polar": false, "nearest_neighbours_Å": {"Sc–O": 2.09, "La–O": 2.64, "La–Ag": 3.36}, "neighbours": {"La": "2 O at 2.64 Å (180° apart), 4 Sc at 3.36 Å, 4 Ag at 3.36 Å and 4 La at 3.73 Å", "Sc": "2 O at 2.09 Å (180° apart), 8 La at 3.36 Å and 4 Ag at 3.73 Å", "Ag": "8 La at 3.36 Å and 4 Sc at 3.73 Å", "O": "2 Sc at 2.09 Å (180° apart) and 4 La at 2.64 Å [OSc₂La₄ octahedron]"}, "lowest_mixture_of_other_formulas": [{"formula": "La2Ag", "space_group": "Pnma", "share_of_atoms": 0.45, "formation_energy_eV_per_atom": -0.181, "structure_is_by_analogy": true}, {"formula": "Sc3AgO", "space_group": "I4/mcm", "share_of_atoms": 0.25, "formation_energy_eV_per_atom": -1.475, "structure_is_from": "OQMD"}, {"formula": "LaScO3", "space_group": "Pnma", "share_of_atoms": 0.25, "formation_energy_eV_per_atom": -3.833, "structure_is_from": "the Materials Project"}, {"formula": "La", "share_of_atoms": 0.05}], "energy_above_that_mixture_meV_per_atom": 91}, "structure": {"cell": {"a": 5.278, "c": 4.173}, "sites": [["La", "2e", 0, 0.5, 0.5], ["Sc", "1a", 0, 0, 0], ["Ag", "1c", 0.5, 0.5, 0], ["O", "1b", 0, 0, 0.5]], "relaxed_in": "r²SCAN", "before_relaxation": {"source": "a calculated one from the Alexandria database", "space_group": "P4/mmm", "cell": {"a": 5.226, "c": 4.257}, "sites": [["La", "2e", 0, 0.5, 0.5], ["Sc", "1a", 0, 0, 0], ["Ag", "1c", 0.5, 0.5, 0], ["O", "1b", 0, 0, 0.5]]}}, "notes_on_the_results": {"notes": ["The magnetic order is undecided, since the lowest states are too close to rank with confidence. DFT often gives a metal weak moments that the real one lacks, so this one's may not be real."]}, "run_times": {"relaxation_and_ground_state": ["The learned potential PET-MAD, first guess at the structure, which DFT may not use (5 atoms): 10 s on 4 vCPUs (AMD EPYC).", "r²SCAN single point, 12 runs: from 5 s (5 atoms, 300 k-points, light settings) to 98 s (10 atoms, 160 k-points, spin-polarised, light settings) on 4 vCPUs, summing to 5.0 min.", "r²SCAN relaxation, 2 runs (5 atoms, 300 k-points, 5 steps): 9 s and 15 s (spin-polarised) on 4 vCPUs (AMD EPYC).", "r²SCAN single point with band energies (5 atoms, 768 k-points, bands at 193 k-points, spin-polarised): 12 s on 16 vCPUs (AMD EPYC).", "Together these used 25 vCPU-minutes."]}}